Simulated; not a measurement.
{"formula": "MoO2", "space_group": "P-42_1m", "property": "magnetic ground state among collinear orders", "method": {"name": "r²SCAN", "program": "dft", "known_error": "On oxides and halides that come out as metals without a U in our tests, it told rightly whether a magnet has a net moment or is an antiferromagnet in 25 of 44, and gave moments to 32 of 38 that have no magnetic order."}, "notes": ["The moments are spins alone, and a site's is that within a sphere whose radius is about 0.4 of its atom's shortest bond.", "A label such as Mo2 counts that element's sites, in the structure's order.", "The polarisation is averaged over about 0.1 eV.", "Without a U, r²SCAN can turn an insulating oxide or halide with moments into a metal.", "r²SCAN can give a metal moments that are too large, or that the real one lacks, and can choose the wrong order."], "caution": "Some of these results are doubtful; see the notes after them.", "structure": {"cell": {"a": 4.893, "c": 5.517}, "sites": [["Mo", "2c", 0, 0.5, 0.0985], ["Mo", "2c", 0, 0.5, 0.6443], ["O", "4e", 0.2059, 0.7059, 0.3701], ["O", "4e", 0.2224, 0.7224, 0.8726]], "relaxed_in": "r²SCAN", "starting_structure": "a calculated one from the Materials Project"}, "values": {"magnetic_order": "ferrimagnetic", "kind_of_order_is_decided_in_this_method": false, "net_moment_μB_per_formula_unit": 0.04, "magnetisation_T": 0.013, "site_moments_μB": {"Mo2": 0.21, "Mo1": -0.16}, "spin_polarisation_at_fermi_level_percent": 13, "list_of_orders": [{"order": "the ground state's order (spins opposed in all of the Mo1–Mo2 pairs at 2.51 Å, all at 3.01 Å, none of the Mo1–Mo1 pairs at 3.63 Å and all of the Mo1–Mo2 pairs at 3.74 Å)", "energy_meV_per_magnetic_atom": 0}, {"order": "no moments", "energy_meV_per_magnetic_atom": 0.8}, {"order": "spins opposed in all of the Mo1–Mo2 pairs at 2.51 Å, none at 3.01 Å, all of the Mo1–Mo1 pairs at 3.63 Å and none of the Mo1–Mo2 pairs at 3.74 Å (0.2 μB on only half of the Mo)", "energy_meV_per_magnetic_atom": 1.3}]}, "ground_state": {"method": "r²SCAN", "program": "dft", "energy_above_hull_meV_per_atom": 33}, "notes_on_the_results": {"notes": ["Another order lies about as low in the rougher runs, and the net moment is small, so the kind of order isn't decided.", "By their coarse meshes of k-points, the list's energies can be several meV off.", "The crystal's relaxation moved far from the starting structure.", "The crystal's relaxation began in space group P4_2/mnm with 6 atoms in the primitive cell, and didn't keep that symmetry.", "The crystal lies 33 meV per atom above another structure of this formula, one from the Materials Project in space group P2_1/c.", "Spins are opposed in all of the Mo1–Mo2 pairs at 2.51 Å and in all at 3.01 Å. The pairs that O bridges at over 140° are Mo–O–Mo at 3.74 Å (145°), all opposed.", "This is the lowest state found from 16 collinear starts. The list's distances and energies, per Mo, are from rougher runs with fewer k-points, on the structure relaxed from parallel spins. Some spins of a parallel start turned over by themselves, so there is no relaxed parallel state to compare with."]}}